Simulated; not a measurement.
{"series": "Core levels after a step on Ge(100)-(2×1), with one H on each dimer atom: M(NMe₂)₄ binds at Ge–H and loses NMe₂ as HNMe₂", "what_changes": "the central atom M", "about": "These values are gathered from the members' own records, and the series may have further members that aren't given here. A pair of members is compared in the methods that have both. The methods disagree on it if two put it in opposite orders, each by more than any stated margin, and it's otherwise too close to tell if one is within that margin. Signs are counted likewise. A percentage is null where the mean size is within the margin. Agreement between methods doesn't show that they're right.", "quantities": [{"quantity": "N 1s binding energy from the clean face's vacuum level, in eV", "methods_and_checks": ["Plane-wave PAW DFT in VASP 6.6.1, as the difference of total energies with and without a core hole, corrected on a surface for the hole's periodic images. Each functional takes the same structure, which r²SCAN+rVV10 in our DFT code relaxed, mostly from a learned potential's proposal. Each element's binding energies are tied to one measured line, so the functionals' agreement on their size shows little, and it's their changes between members that test them. The runs have a frozen core, and on our test molecules r²SCAN's 2p shifts of Al, Si, P and S were on average 6 to 7% larger than all-electron PySCF's, by up to 0.6 eV, and some metals' were off by as large a share or more. A small shift whose initial- and final-state parts nearly cancel can be off by a larger one. A member with unlike atoms of an element gives the sort that its note names. Unless the quantity names an element, that atom can be of another element from one member to the next, as the one that binds comes first. Outside metals each face has its own zero, its vacuum level, so a change of binding energy between faces includes that of their potentials, and spectra wouldn't show it as it stands. Members can differ in their site and coverage, and their own records have the known errors."], "members": [{"member": "Hf", "note": "1s of N in C6H18HfN3, bonded to 2 C and Hf; its sort is unchecked against measurements", "r²SCAN": 402.94, "HSE06": 402.95, "PBEsol": 403.09}, {"member": "Sn", "note": "1s of N in C6H18N3Sn, bonded to 2 C and Sn; its sort is unchecked against measurements", "r²SCAN": 402.15, "HSE06": 402.16, "PBEsol": 402.32}, {"member": "Ti", "note": "1s of N in C6H18N3Ti, bonded to 2 C and Ti; its sort is unchecked against measurements", "r²SCAN": 402.9, "HSE06": 402.92, "PBEsol": 403.04}, {"member": "Zr", "note": "1s of N in C6H18N3Zr, bonded to 2 C and Zr; its sort is unchecked against measurements", "r²SCAN": 402.9, "HSE06": 402.93, "PBEsol": 403.06}], "agreement": {"margin": 0.1, "all methods": {"on_each_member's_sign": {"agree": 4, "disagree": 0}, "on_each_pair's_order": {"agree": 3, "disagree": 0, "too_close_to_tell": 3}}, "HSE06 against r²SCAN": {"on_each_member's_sign": {"agree": 4, "disagree": 0}, "on_each_pair's_order": {"agree": 3, "disagree": 0, "too_close_to_tell": 3}, "mean_difference": 0.0175, "mean_absolute_difference_as_percent_of_the_mean_size": 0.0, "mean_absolute_difference_in_changes_between_members_as_percent_of_their_mean_size": 3.0}, "PBEsol against r²SCAN": {"on_each_member's_sign": {"agree": 4, "disagree": 0}, "on_each_pair's_order": {"agree": 3, "disagree": 0, "too_close_to_tell": 3}, "mean_difference": 0.155, "mean_absolute_difference_as_percent_of_the_mean_size": 0.0, "mean_absolute_difference_in_changes_between_members_as_percent_of_their_mean_size": 4.2}}}, {"quantity": "C 1s binding energy from the clean face's vacuum level, in eV", "methods_and_checks": ["Plane-wave PAW DFT in VASP 6.6.1, as the difference of total energies with and without a core hole, corrected on a surface for the hole's periodic images. Each functional takes the same structure, which r²SCAN+rVV10 in our DFT code relaxed, mostly from a learned potential's proposal. Each element's binding energies are tied to one measured line, so the functionals' agreement on their size shows little, and it's their changes between members that test them. The runs have a frozen core, and on our test molecules r²SCAN's 2p shifts of Al, Si, P and S were on average 6 to 7% larger than all-electron PySCF's, by up to 0.6 eV, and some metals' were off by as large a share or more. A small shift whose initial- and final-state parts nearly cancel can be off by a larger one. A member with unlike atoms of an element gives the sort that its note names. Unless the quantity names an element, that atom can be of another element from one member to the next, as the one that binds comes first. Outside metals each face has its own zero, its vacuum level, so a change of binding energy between faces includes that of their potentials, and spectra wouldn't show it as it stands. Members can differ in their site and coverage, and their own records have the known errors."], "members": [{"member": "Hf", "note": "1s of C in C6H18HfN3, bonded to 3 H and N; its sort is unchecked against measurements", "r²SCAN": 290.9, "HSE06": 290.89, "PBEsol": 290.84}, {"member": "Sn", "note": "1s of C in C6H18N3Sn, bonded to 3 H and N; its sort is unchecked against measurements", "r²SCAN": 289.8, "HSE06": 289.78, "PBEsol": 289.77}, {"member": "Ti", "note": "1s of C in C6H18N3Ti, bonded to 3 H and N; its sort is unchecked against measurements", "r²SCAN": 290.88, "HSE06": 290.87, "PBEsol": 290.83}, {"member": "Zr", "note": "1s of C in C6H18N3Zr, bonded to 3 H and N; its sort is unchecked against measurements", "r²SCAN": 290.95, "HSE06": 290.94, "PBEsol": 290.89}], "agreement": {"margin": 0.1, "all methods": {"on_each_member's_sign": {"agree": 4, "disagree": 0}, "on_each_pair's_order": {"agree": 3, "disagree": 0, "too_close_to_tell": 3}}, "HSE06 against r²SCAN": {"on_each_member's_sign": {"agree": 4, "disagree": 0}, "on_each_pair's_order": {"agree": 3, "disagree": 0, "too_close_to_tell": 3}, "mean_difference": -0.0125, "mean_absolute_difference_as_percent_of_the_mean_size": 0.0, "mean_absolute_difference_in_changes_between_members_as_percent_of_their_mean_size": 0.9}, "PBEsol against r²SCAN": {"on_each_member's_sign": {"agree": 4, "disagree": 0}, "on_each_pair's_order": {"agree": 3, "disagree": 0, "too_close_to_tell": 3}, "mean_difference": -0.05, "mean_absolute_difference_as_percent_of_the_mean_size": 0.0, "mean_absolute_difference_in_changes_between_members_as_percent_of_their_mean_size": 2.9}}}, {"quantity": "shift from the substrate's own line, of a surface atom that the species has changed, in eV", "methods_and_checks": ["Plane-wave PAW DFT in VASP 6.6.1, as the difference of total energies with and without a core hole, corrected on a surface for the hole's periodic images. Each functional takes the same structure, which r²SCAN+rVV10 in our DFT code relaxed, mostly from a learned potential's proposal. Each element's binding energies are tied to one measured line, so the functionals' agreement on their size shows little, and it's their changes between members that test them. The runs have a frozen core, and on our test molecules r²SCAN's 2p shifts of Al, Si, P and S were on average 6 to 7% larger than all-electron PySCF's, by up to 0.6 eV, and some metals' were off by as large a share or more. A small shift whose initial- and final-state parts nearly cancel can be off by a larger one. A member with unlike atoms of an element gives the sort that its note names. Unless the quantity names an element, that atom can be of another element from one member to the next, as the one that binds comes first. Outside metals each face has its own zero, its vacuum level, so a change of binding energy between faces includes that of their potentials, and spectra wouldn't show it as it stands. Members can differ in their site and coverage, and their own records have the known errors."], "members": [{"member": "Hf", "note": "3d5/2 of surface Ge bonded to 3 Ge, and to Hf of the species; its sort is unchecked against measurements", "r²SCAN": -0.38, "HSE06": -0.34, "PBEsol": -0.35}, {"member": "Sn", "note": "3d5/2 of surface Ge bonded to 3 Ge, and to Sn of the species; its sort is unchecked against measurements", "r²SCAN": 0.02, "HSE06": 0.07, "PBEsol": 0.02}, {"member": "Ti", "note": "3d5/2 of surface Ge bonded to 3 Ge, and to Ti of the species; its sort is unchecked against measurements", "r²SCAN": -0.39, "HSE06": -0.35, "PBEsol": -0.36}, {"member": "Zr", "note": "3d5/2 of surface Ge bonded to 3 Ge, and to Zr of the species; its sort is unchecked against measurements", "r²SCAN": -0.38, "HSE06": -0.34, "PBEsol": -0.35}], "agreement": {"margin": 0.1, "all methods": {"on_each_member's_sign": {"agree": 3, "disagree": 0, "too_close_to_tell": 1}, "on_each_pair's_order": {"agree": 3, "disagree": 0, "too_close_to_tell": 3}}, "HSE06 against r²SCAN": {"on_each_member's_sign": {"agree": 3, "disagree": 0, "too_close_to_tell": 1}, "on_each_pair's_order": {"agree": 3, "disagree": 0, "too_close_to_tell": 3}, "mean_difference": 0.0425, "mean_absolute_difference_as_percent_of_the_mean_size": 14.5, "mean_absolute_difference_in_changes_between_members_as_percent_of_their_mean_size": 2.4}, "PBEsol against r²SCAN": {"on_each_member's_sign": {"agree": 3, "disagree": 0, "too_close_to_tell": 1}, "on_each_pair's_order": {"agree": 3, "disagree": 0, "too_close_to_tell": 3}, "mean_difference": 0.0225, "mean_absolute_difference_as_percent_of_the_mean_size": 7.7, "mean_absolute_difference_in_changes_between_members_as_percent_of_their_mean_size": 7.3}}}]}